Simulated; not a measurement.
{"formula": "Hg3OCl2", "space_group": "P-1", "property": "electric field gradients and quadrupole couplings", "method": {"name": "r²SCAN+rVV10", "program": "dft", "known_error": "These runs use's own PAW data, which differ from the ground state's."}, "notes": ["The gradients are for atoms at rest. Vzz is the tensor's principal value of largest size. A coupling is the size of eQVzz/h, for the isotope's tabulated quadrupole moment Q (Stone, IAEA, INDC(NDS)-0833, 2021). A site's number counts its element's sites in the structure's order.", "Spin–orbit coupling is left out, which can move the gradients at and beside Hg. In our tests it moved some heavy elements' by next to nothing, and Bi's in Bi₂Se₃ by over half.", "The remaining notes are on the crystal's structure and ground state.", "The gap in r²SCAN+rVV10 is typically 20 to 30% too narrow, by our tests."], "caution": "Some of these results are doubtful; see the notes after them.", "structure": {"cell": {"a": 5.92, "b": 6.539, "c": 8.798, "alpha": 73, "beta": 86.92, "gamma": 69.63}, "sites": [["Hg", "2i", 0.2141, 0.1089, 0.1342], ["Hg", "2i", 0.2449, 0.7172, 0.8746], ["Hg", "2i", 0.2649, 0.536, 0.3216], ["O", "2i", 0.3755, 0.3966, 0.1449], ["Cl", "2i", 0.1369, 0.7191, 0.5137], ["Cl", "2i", 0.3723, 0.1842, 0.8013]], "relaxed_in": "r²SCAN+rVV10", "starting_structure": "a calculated one from the Alexandria database"}, "values": {"sites": {"Hg1": {"Vzz_1e21_V_per_m2": -41.6, "asymmetry": 0.59, "Vzz_axis": "towards a neighbouring Hg", "isotope": "201Hg", "quadrupole_coupling_size_MHz": 390, "highest_NQR_line_MHz": 206}, "Hg2": {"Vzz_1e21_V_per_m2": -59.6, "asymmetry": 0.4, "Vzz_axis": "towards a neighbouring O", "isotope": "201Hg", "quadrupole_coupling_size_MHz": 558, "highest_NQR_line_MHz": 286}, "Hg3": {"Vzz_1e21_V_per_m2": -64.5, "asymmetry": 0.13, "Vzz_axis": "towards a neighbouring O", "isotope": "201Hg", "quadrupole_coupling_size_MHz": 603, "highest_NQR_line_MHz": 302}, "O": {"Vzz_1e21_V_per_m2": 10.1, "asymmetry": 0.87, "isotope": "17O", "quadrupole_coupling_size_MHz": 6.24, "highest_NQR_line_MHz": 1.69}, "Cl1": {"Vzz_1e21_V_per_m2": 23.1, "asymmetry": 0.13, "isotope": "35Cl", "quadrupole_coupling_size_MHz": 45.7, "highest_NQR_line_MHz": 22.9}, "Cl2": {"Vzz_1e21_V_per_m2": 11.5, "asymmetry": 0.14, "isotope": "35Cl", "quadrupole_coupling_size_MHz": 22.7, "highest_NQR_line_MHz": 11.4}}}, "ground_state": {"method": "r²SCAN+rVV10", "program": "dft", "energy_above_hull_meV_per_atom": 65, "magnetic_order": "none"}, "notes_on_the_results": {"notes": ["We haven't compared a gradient at Hg1, Hg2 and Hg3 with measurement, so the known error doesn't cover it.", "Where the asymmetry is near 1, Vzz's sign and axis say little."]}, "run_times": {"this_property": ["r²SCAN+rVV10 single point with electric field gradients (12 atoms, 140 k-points): 71 s on 4 vCPUs (Intel Xeon)."]}}